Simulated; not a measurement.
{"formula": "Cu3Ti4O12", "space_group": "Im-3", "property": "a calculation that gave no result", "of": {"calculation": "magnetocrystalline anisotropy", "settings": {"functional": "r2SCAN", "self-consistent": false}}, "method": {"name": "magnetocrystalline anisotropy, for the crystal as relaxed in r²SCAN", "program": "dft"}, "notes": ["The remaining notes are on the crystal's structure and ground state.", "Without a U, r²SCAN can turn an insulating oxide or halide with moments into a metal.", "r²SCAN can give a metal moments that are too large, or that the real one lacks, and can choose the wrong order."], "caution": "The crystal's structure or ground state is in some doubt; see the notes after the results.", "structure": {"cell": {"a": 7.312}, "sites": [["Cu", "6b", 0, 0.5, 0.5], ["Ti", "8c", 0.25, 0.25, 0.25], ["O", "24g", 0, 0.177, 0.3163]], "relaxed_in": "r²SCAN", "starting_structure": "a calculated one from the Materials Project"}, "ground_state": {"method": "r²SCAN", "program": "dft", "energy_above_hull_meV_per_atom": 62, "magnetic_order": "ferromagnetic", "kind_of_order_is_decided_in_this_method": false}, "notes_on_the_results": {"notes": ["No orbital moments are given, since the spins' response to spin–orbit coupling could not be solved. By its cubic symmetry the crystal has no anisotropy of second order.", "The remaining notes are on the crystal's structure and ground state.", "The magnetic order is undecided, since the lowest states are too close to rank with confidence."]}, "run_times": {"this_calculation": ["r²SCAN single point with force-theorem magnetic anisotropy, stopped by an error (19 atoms, 6×6×6 k-mesh, spin-polarised): 27 s on 16 vCPUs (AMD EPYC)."]}}